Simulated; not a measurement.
{"formula": "SrCa2Sb2", "space_group": "P-3m1", "property": "Bader charges", "method": {"name": "r²SCAN+rVV10, with Bader's analysis of the density", "program": "our DFT code", "known_error": "In our tests on over 100 crystals, our DFT code's and VASP's mean charges of an element differed by 0.01 e in the median, and by about 0.3 e at most, in perchlorates, where our DFT code's match a calculation with all the electrons."}, "notes": ["A Bader charge is not an oxidation state: in a salt it's usually smaller, and in an alloy it also counts how the atoms share the space.", "Our own script averages the atoms' charges, and gives any maximum of the density on a bond between two like atoms of a non-metal or metalloid to those atoms.", "The values leave out spin–orbit coupling.", "The remaining notes are on the crystal's structure and ground state.", "The gap in r²SCAN+rVV10 is typically 20 to 30% too narrow, by our tests."], "structure": {"cell": {"a": 5.117, "c": 7.925}, "sites": [["Sr", "1a", 0, 0, 0], ["Ca", "2d", "1/3", "2/3", 0.3538], ["Sb", "2d", "1/3", "2/3", 0.7624]], "relaxed_in": "r²SCAN+rVV10", "starting_structure": "a calculated one, made by putting other elements into a structure from the Materials Project or the Crystallography Open Database and relaxing it with the learned potential PET-OMat"}, "values": {"mean_charges_e": {"Sr": 1.44, "Ca": 1.39, "Sb": -2.11}, "mean_basin_volumes_Å3": {"Sr": 22.2, "Ca": 16.8, "Sb": 62.0}}, "ground_state": {"method": "r²SCAN+rVV10", "program": "our DFT code", "energy_above_hull_meV_per_atom": 0, "magnetic_order": "none"}, "run_times": {"this_property": ["Our DFT code, r²SCAN+rVV10 single point with Bader charges (5 atoms, 288 k-points): 9 s on 4 vCPUs (AMD EPYC)."]}}